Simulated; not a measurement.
{"formula": "La2Zn", "space_group": "Pnma", "property": "orbital make-up of the electronic states", "method": {"name": "r²SCAN, with Löwdin's projections of the states", "program": "our DFT code", "known_error": "In our tests on 61 crystals, our DFT code and VASP agreed within 0.05 eV on a centre and 1 point on a share nine times in ten, but another choice of orbitals often changes a share by 10 to 60% of itself, and typically moves a centre by 0.1 eV, or by 0.3 for an early metal's d and 0.7 for a metal's p."}, "notes": ["Our DFT code projects the states on free atoms' orbitals, made orthogonal by Löwdin's method, and our own script averages over energy, so counts and shares are approximate.", "A shell's centre is the mean energy of the middle 80% of its filled states, over all its element's atoms, and its marks are the means around their 10% and 90% points. Its count includes its share of the bonds, so a formally empty shell has one too.", "In our tests against measurement (in arXiv:1505.05245 and arXiv:2007.11150), r²SCAN put the d states of Zn and Cd 1.6 to 3.2 eV too high.", "Energies are from the Fermi level, and states are counted down to −12 eV, or −17 for La 5d and Zn 3d. A shell may have gaps between its marks, so its centre is a mean and needn't be a level. Weight in a distant band can pull a mark far out, and the centre too.", "Densities of states are of both spins, and are converged to about 5%, except beside narrow peaks and in dips. Those at the Fermi level are averaged over about 0.1 eV, so beside a steep edge they take in its tail.", "The rest of the states lies in shells that aren't named, such as most elements' outer s, or in no orbital, as between the atoms. Most metals' empty p shells aren't projected on, so their neighbours' counts and shares take in part of that weight.", "The d shell of La is wide enough to take in part of the neighbours' states, so its weight in the filled states and at the Fermi level can be too high.", "The f shell of La is empty in the free atom, so its count is mixed in from other states, and its weight in the filled states and at the Fermi level depends much on the projection."], "values": {"filled_shells": {"La 5d": {"electrons_per_atom": 2.5, "centre_eV": -1.25, "lower_mark_eV": -3.7, "upper_mark_eV": -0.3}, "La 4f": {"electrons_per_atom": 0.1, "centre_eV": -0.79, "lower_mark_eV": -3.0, "upper_mark_eV": -0.2}, "Zn 3d": {"electrons_per_atom": 9.9, "centre_eV": -7.09, "lower_mark_eV": -7.1, "upper_mark_eV": -7.0}}, "states_at_the_fermi_level_per_eV_per_atom": 0.65, "mean_states_per_eV_per_atom_in_ranges_from_the_fermi_level": {"−1.5 to 0 eV": 1.0, "−0.3 to 0 eV": 0.71, "0 to 0.3 eV": 0.99, "0 to 1.5 eV": 1.37}, "shares_at_the_fermi_level_percent": {"La 5d": 76, "La 4f": 9, "Zn 3d": 1, "the rest": 14}, "states_at_the_fermi_level_per_eV_per_atom_of_its_element": {"La 5d": 0.74, "La 4f": 0.09, "Zn 3d": 0.013}}, "structure": {"cell": {"a": 6.88, "b": 5.287, "c": 9.724}, "sites": [["La", "4c", 0.0053, 0.25, 0.1875], ["La", "4c", 0.1906, 0.25, 0.5793], ["Zn", "4c", 0.2306, 0.25, 0.8986]], "relaxed_in": "r²SCAN", "starting_structure": "a calculated one from the Alexandria database"}, "ground_state": {"method": "r²SCAN", "program": "our DFT code", "energy_above_hull_meV_per_atom": 0, "magnetic_order": "none"}, "notes_on_the_results": {"notes": ["Within 1.5 eV of the Fermi level the density of states, per eV and atom and averaged over about 0.1 eV, is highest (2.23) at the upper end of that range. Within 1.5 eV of the Fermi level it is lowest (0.58) at −0.05 eV."]}, "run_times": {"this_property": ["Our DFT code, r²SCAN single point with density of states (12 atoms, 140 k-points, 910-point k-mesh for the density of states): 34 s on 16 vCPUs (AMD EPYC)."]}}